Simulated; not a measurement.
{"formula": "K2NaRuF6", "space_group": "P2_1/c", "property": "effective masses", "method": {"name": "r²SCAN without spin–orbit coupling or phonons, as the bare bands' conductivity masses, averaged over each edge's carriers at 300 K", "program": "The DFT code and BoltzTraP2 26.3.1"}, "notes": ["A carrier's mass is the harmonic mean over directions.", "The distance to the next band is the least at one k-point, among the states within 0.1 eV of the edge.", "The masses are averaged over magnetic domains.", "The moments are held in their order, which a real crystal may have lost at 300 K. Another order, even of nearly the same energy, can halve or double a heavy mass.", "Values are capped at 50 mₑ. A heavier mass is only rough, and the interpolation's noise can make it far too light.", "The remaining notes are on the crystal's structure and ground state.", "r²SCAN can choose the wrong magnetic order, or give one to a crystal that really has none."], "caution": "Some of these results are doubtful; see the notes after them.", "structure": {"cell": {"a": 5.848, "b": 5.846, "c": 10.353, "beta": 124.48}, "sites": [["K", "4e", 0.2498, 0.0116, 0.75], ["Na", "2a", 0, 0, 0], ["Ru", "2d", 0.5, 0, 0.5], ["F", "4e", 0.242, 0.0016, 0.2608], ["F", "4e", 0.2346, 0.6964, 0.0096], ["F", "4e", 0.3135, 0.2248, 0.0096]], "relaxed_in": "r²SCAN", "starting_structure": "a calculated one from the Open Quantum Materials Database"}, "values": {"electron_mass_mₑ": "over 50", "electron_masses_by_direction_mₑ": {"along b": "over 50", "at 4° from a": "over 50", "at 4° from the normal to the ab plane": "over 50"}, "electron_density_of_states_mass_mₑ": 39, "effective_density_of_conduction_states_at_300_K_per_cm3": 6.1e+21, "distance_to_the_next_conduction_band_of_its_spin_eV": 0.0, "hole_mass_mₑ": 20, "hole_masses_by_direction_mₑ": {"at 3° from the normal to the ab plane": 13, "across that direction": 28}, "hole_density_of_states_mass_mₑ": 14, "effective_density_of_valence_states_at_300_K_per_cm3": 1.3e+21, "distance_to_the_next_valence_band_of_its_spin_eV": 0.0}, "ground_state": {"method": "r²SCAN", "program": "dft", "energy_above_hull_meV_per_atom": 0, "magnetic_order": "antiferromagnetic", "kind_of_order_is_decided_in_this_method": false}, "notes_on_the_results": {"notes": ["Electrons: 4400 mₑ along b, 4600 at 4° from a and 21000 at 4° from the normal to the ab plane, with a harmonic mean of 6100. Their density-of-states mass, with all bands and valleys, is 39.0 mₑ. Two bands of one spin meet at the edge, to within 5 meV.", "The gap of these bands, 0.86 eV, is well under HSE06's, 2.72, so their edges may be other states than the real ones, or have other shapes.", "The magnetic cell is twice as large as the crystal's primitive cell. That folds the bands, so the next band can be the same one, brought from another wavevector.", "The remaining notes are on the crystal's structure and ground state.", "The magnetic order is undecided, since the lowest states are too close to rank with confidence.", "The gap depends on the order: in r²SCAN and on the same k-points, another state, with a net moment of 1.0 μB per formula unit, has a gap that is 0.06 eV narrower.", "Without a U, the gap in r²SCAN of a compound with moments on an open d shell can be several times too narrow.", "The ground state leaves out spin–orbit coupling, which is strong on Ru, and can change or remove the moments, and with them the order and any gap."], "on_the_method": {"known_error": "We have no test on magnets or on bands as narrow as its electrons' and holes', whose masses depend strongly on the functional, and whose real carriers often hop as small polarons."}}, "run_times": {"this_property": ["r²SCAN single point with band energies, 6 runs (40 atoms, 75 k-points, spin-polarised): from 43 s (bands at 1 k-point) to 3.8 min (bands at 320 k-points) on 16 vCPUs, summing to 13 min.", "BoltzTraP2, band interpolation and Boltzmann transport (40 atoms, 20 bands, 286 irreducible k-points): 6 s on 4 vCPUs (Intel Xeon).", "Together these used 3.3 vCPU-hours."]}}